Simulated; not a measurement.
{"formula": "Tm6Zn23", "space_group": "Fm-3m", "property": "electric field gradients and quadrupole couplings", "method": {"name": "r²SCAN", "program": "our DFT code", "known_error": "In our tests on 74 crystals, 83 quadrupole couplings of various elements lay typically 10% from the measured ones, and within 25% four times in five, though small ones can be far off."}, "notes": ["The gradients are for atoms at rest. Vzz is the tensor's principal value of largest size. A coupling is the size of eQVzz/h, for the isotope's tabulated quadrupole moment Q (Stone, IAEA, INDC(NDS)-0833, 2021). A site's number counts its element's sites in the structure's order.", "In our tests on five metals of lanthanides with 4f in the core, each relaxed in both codes, our DFT code's and VASP's gradients at atoms other than the lanthanide and Pt differed by up to a quarter, and small ones and their asymmetries by more.", "Any hyperfine field from the 4f moments of Tm is left out.", "The remaining notes are on the crystal's structure and ground state.", "Tm is calculated as trivalent, with its 4f electrons held in the core, so their moment and levels are left out. Its PAW file is pslibrary's, regenerated with an added f projector that was set by agreement with VASP."], "caution": "Some of these results are doubtful; see the notes after them.", "structure": {"cell": {"a": 12.437}, "sites": [["Tm", "24e", 0.2946, 0, 0], ["Zn", "4a", 0, 0, 0], ["Zn", "24d", 0, 0.25, 0.25], ["Zn", "32f", 0.1229, 0.1229, 0.1229], ["Zn", "32f", 0.3288, 0.3288, 0.3288]], "relaxed_in": "r²SCAN", "starting_structure": "a calculated one from the Materials Project"}, "values": {"sites": {"Tm": {"Vzz_1e21_V_per_m2": null}, "Zn1": {"Vzz_1e21_V_per_m2": 0.0}, "Zn2": {"Vzz_1e21_V_per_m2": 2.62, "asymmetry": 0.73, "Vzz_axis": "along ⟨110⟩", "isotope": "67Zn", "quadrupole_coupling_size_MHz": 7.73, "highest_NQR_line_MHz": 2.14}, "Zn3": {"Vzz_1e21_V_per_m2": -0.7, "asymmetry": 0.0, "Vzz_axis": "along ⟨111⟩ (towards a neighbouring Zn)", "isotope": "67Zn", "quadrupole_coupling_size_MHz": 2.06, "highest_NQR_line_MHz": 0.617}, "Zn4": {"Vzz_1e21_V_per_m2": -0.88, "asymmetry": 0.0, "Vzz_axis": "along ⟨111⟩", "isotope": "67Zn", "quadrupole_coupling_size_MHz": 2.59, "highest_NQR_line_MHz": 0.777}}}, "ground_state": {"method": "r²SCAN", "program": "our DFT code", "energy_above_hull_meV_per_atom": 13, "magnetic_order_without_4f_moments": "none"}, "notes_on_the_results": {"notes": ["In 10²¹ V/m², Vzz comes out as +16.0 (asymmetry 0.00) at Tm. That isn't given as a value, since the 4f electrons are frozen as a round shell, which leaves out their own gradient.", "At Zn2, a coarser mesh of k-points changes the gradient by 7%.", "At Zn3, a coarser mesh of k-points changes the gradient by 6%.", "At Zn4, a coarser mesh of k-points changes the gradient by 7%."]}, "run_times": {"this_property": ["Our DFT code, r²SCAN single point with electric field gradients (29 atoms, 6×6×6 k-mesh): 19 s on 16 vCPUs (AMD EPYC).", "Our DFT code, r²SCAN single point with electric field gradients (29 atoms, 5×5×5 k-mesh): 44 s on 4 vCPUs (AMD EPYC).", "Together these used 8.0 vCPU-minutes."]}}